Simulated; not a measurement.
{"defect": "a dangling bond on Si, backed by three O", "passivant": "Sb in place of the Si", "place": "4.3 Å into the amorphous SiO₂ from interface 2, Si(110) under SiO₂", "stack": "SiO₂ on Si(110)", "series": ["one dangling bond's passivants (at H127, a dangling bond on Si, backed by three O) in a stack of SiO₂ on Si(110), by the passivant", "Sb in place of the Si on the dangling bonds in a stack of SiO₂ on Si(110)", "Sb in place of the X (X is the site's own atom), at the dangling bond that H127 leaves in a stack of SiO₂ on Si(110), and in stacks of the same bonding, by the channel's share of Ge"], "model": "The clean cell has 231 atoms and is 10.9 × 11.5 Å in the plane. It repeats 19 Å of Si and 12 Å of amorphous SiO₂, with no vacuum. In the plane the Si has r²SCAN's lattice constant (a = 5.444 Å). The film is one small, fully bonded network of about 2.3 g/cm³, which stands in for the glass. The channel's atoms with one, two and three bonds to O number 10, 1 and 0 at interface 1, and 10, 0 and 0 at interface 2. The cell is one of 48 networks that were annealed by switching bonds under a model of springs, with six H atoms on chosen sorts of site. The learned potential PET-MAD relaxed the lowest, and r²SCAN chose among eight for a low energy, a clean gap, a small field in the channel and a usual density. The cell was aged until 47 anneals and pushes with PET-MAD proposed nothing that r²SCAN put 0.01 eV lower. r²SCAN then relaxed its atoms and its period. A real interface has many local structures, and this is only one.", "method": "Plane-wave PAW DFT in our DFT code, with waves that fade out about a cutoff of 510 eV and end at 561, the one k-point (¼, ¼, ¼) and 0.01 eV of Gaussian smearing. The meta-GGA r²SCAN and the screened hybrid HSE06 each relaxed all the atoms, at a fixed lattice. The learned potential PET-MAD, which knows no charge, relaxed 22 starts of the bare defect and 14 with the passivant, and proposed their forms. Rough neutral single points, and then the relaxed states' orbitals, suggested which charges could be stable with the Fermi level between about -1.6 and 2.7 eV on HSE06's scale below. No charge past ±4 was tried, nor past ±2 in a cell that differs from the clean one only by an O atom or an added H. r²SCAN relaxed the likeliest forms, and any that were built by rule, with the charge +1, 0 or −1 when bare and 0 or −2 with the passivant. HSE06 relaxed the lowest of them, and further starts. Each charge's lowest state was then solved again with a free spin and a search for lower electronic states. A charge counts only if it stays at the defect, and its periodic images are removed by this study's own solution of Komsa and Pasquarello's model for layered dielectrics. The single points are only of the charges that HSE06 holds. So small a cell can't show a shallow level. A layer's band edges are calculated apart, in the same functional on a k-mesh, and lined up by the potential at its inner atoms. They are the bulk material's, and lack a thin layer's confinement, though a monolayer's are those of the lone sheet. A crystal's have r²SCAN's shift from spin–orbit coupling, which nothing else has, and a glass's lie in the tails of its bands. No energy has vibrations or temperature.", "known_errors": "Against 10 measured activation energies of H₂'s reaction with dangling bonds and of the H's loss, with zero-point terms, HSE06 was 0.35 eV off on average (16% of their size). That missed our marks, but beat predicting no change between like cases. The others' mean misses were: HISS 0.36 eV (17%), r²SCAN 0.39 eV (18%). At the Si and Ge of a channel, its barriers counted from H₂ in the gas were on average 0.33 eV too low (21%), and its energies to free an H atom 0.48 eV too high (18%). Some of the measured barriers count from H₂ dissolved in the oxide, which could move that first error by 0.1 eV (6%) either way. Those are all in Si, SiGe, SiC or SiO₂, and no other material's, passivant's or step's energy was checked. r²SCAN's anharmonic X–H stretches were on average 2.6% from 12 measured ones, some of them on free surfaces. That failed our check, as it did no better between like cases than predicting no change. Against 10 measured levels of dangling bonds at Si and SiC under SiO₂, HSE06 was 0.58 eV off on average (28% of the gap). That failed our check, as it did no better between like cases than predicting no change. On Si its +1/0 levels were on average 0.31 eV too low (28%), and its 0/−1 levels 0.13 eV too high (12%). On SiC those of a C adatom over a second-layer C, which may not be the measured centre, were 2.01 eV too high (62%). Against 46 measured levels of main-group defects in bulk crystals, placed in the middle of such stacks' channels, HSE06 gave a value for 43, and was 0.13 eV off on average (7% of the gap). That missed our marks, but beat predicting no change between like cases. Against 24 measured levels of transition metals placed likewise, HSE06 was 0.18 eV off on average (13% of the gap). That passed our check. Against 9 measured levels in insulators, which are less surely assigned, HSE06 gave a value for 7, and was 0.54 eV off on average (8% of the insulator's calculated gap), mostly too low. That missed our marks, but beat predicting no change between like cases. Against 36 measured valence offsets at insulators, HSE06 was 0.73 eV off on average (36% of their size), mostly too low. That missed our marks, but beat predicting no change between like cases. HSE06's isotropic hyperfine couplings were a median of 22% from 9 measured ones. That missed our marks, but beat predicting no change between like cases. This stack's HSE06 barrier for holes from Si into amorphous SiO₂, as a mean over its interfaces, is 0.91 eV (20%) under the median of 4 laboratories' measurements. This stack's HSE06 barrier for electrons from the valence edge of Si into amorphous SiO₂, as a mean over its interfaces, is 0.33 eV (8%) under the median of 2 laboratories' measurements. A 4×4 k-mesh moved r²SCAN's formation energies of seven defects by up to 0.03 eV (about 1%) in a stack on Si that is 12 Å wide, and a Si vacancy's by 0.18 eV (about 5%) in one of 11 Å. The search for forms had one round unless the method says two, and it can miss a lower one, above all in a glass. After one round, a harder search put some charge over 0.1 eV lower in r²SCAN in 18 of 70 random defects, by 0.55 eV on average (19% of those formation energies) and up to 1.3. After two, a third round did so in 8 of 50 others, by 0.47 eV on average (23% of those formation energies) and up to 1.0. A state with fewer than two unpaired electrons had our DFT code's light search for lower electronic states, and its standard one lowered none of 180 such states. In 139 defects, VASP's r²SCAN levels on the same structures differed by 0.02 eV on average (0.8% of the first layer's HSE06 gap). In 73 cases drawn at random, a wider search from another seed found a passivated form over 0.1 eV lower in r²SCAN for 21, by up to 3.44 eV (74% of its binding energy). In 69 cases, VASP's r²SCAN binding energy on the same structures differed by 0.03 eV on average (0.5%).", "notes": ["Bare: The defect may have further levels in its own layer's wider gap, since a charge whose orbital lies in the bands of Si can't be kept on it here.", "Bare: At a level outside the gap of Si, one of the two charges would in time give its carrier to those bands. It stays at the defect here, since this thin cell's gap is wider or its own atoms hold it.", "With the passivant: Other charges were tried only in r²SCAN, which gave none that HSE06 took up. This cell can't show a shallow level.", "With the passivant: The defect may have further levels in its own layer's wider gap, since a charge whose orbital lies in the bands of Si can't be kept on it here.", "Bare: In a separate study of the same states, a cell of twice the area moved HSE06's level +1/0 by -0.12 eV (10% of the gap). So the levels aren't converged to better than that."], "conventions": "Edges, levels and orbitals count from each functional's own valence edge of Si, where that layer comes nearest to the bare defect. A built-in field makes that edge vary with depth, which moves any energy that changes the charge. A binding energy is what it takes to remove the passivant, and a reaction energy is negative where passivation gives energy off. A solid element has its r²SCAN structure, a dense k-mesh, and no spin unless it's Cr, Mn, Fe, Co or Ni. An energy at an edge or at mid-gap has the Fermi level there in Si, and each defect in its lowest held charge. Atoms keep their numbers in the clean stack, added ones follow those, and z runs across the layers. Each near atom is at its periodic image nearest the defect, so a bond may cross the cell's edge. An IAO charge is an atom's charge in our DFT code's intrinsic atomic orbitals.", "band_edges_eV": {"HSE06": {"Si": {"valence": 0.0, "conduction": 1.13}, "amorphous SiO₂": {"valence": -3.59, "conduction": 3.88}}, "HISS": {"Si": {"valence": 0.0, "conduction": 1.41}, "amorphous SiO₂": {"valence": -4.09, "conduction": 4.46}}, "TASK": {"Si": {"valence": 0.0, "conduction": 1.0}, "amorphous SiO₂": {"valence": -3.37, "conduction": 5.13}}, "r²SCAN": {"Si": {"valence": 0.0, "conduction": 0.76}, "amorphous SiO₂": {"valence": -3.01, "conduction": 3.35}}, "G₀W₀ from HSE06, in the bulk crystal, on HSE06's scale, with no like correction to the defect's levels": {"known_error": "G₀W₀'s edges aren't shown to be better than the hybrids'. It has no vertex terms or vibrations, its gap of Si is 1.41 eV, or 26% over the 1.12 measured at room temperature, and a start from r²SCAN made seven crystals' gaps 6 to 15% narrower.", "Si": {"valence": -0.55, "conduction": 0.86}}}, "reaction_energy_at_mid-gap_eV": {"exchanging atoms with rhombohedral Sb and Si": {"HSE06": 1.93, "HISS": 2.23, "r²SCAN": 1.79}}, "effect on the gap of Si": {"bare, it has a deep level in the gap; with the passivant, it is neutral across the gap": ["HSE06", "HISS", "r²SCAN"]}, "lowest_held_charges_as_the_Fermi_level_rises_through_that_gap": {"bare": {"HSE06": ["+1", "0"], "HISS": ["+1", "0"], "TASK": ["0"], "r²SCAN": ["+1", "0"]}, "passivated": {"HSE06": ["0"], "HISS": ["0"], "r²SCAN": ["0"]}}, "charge_transition_levels_eV": {"bare": {"0/−1": {"HSE06": 2.01, "HISS": 2.4, "TASK": 2.06}}, "passivated": "No deep level was found."}, "agreement_of_the_functionals": {"all_give_the_reaction_with_the_elements_one_sign": true, "all_give_one_effect_on_the_gap": true}, "bare_at_mid-gap_in_HSE06": [{"charge": "+1", "net_spin_moment_mu_B": 0, "atoms": [{"atom": "Si126", "bonds_angstrom": {"O208": 1.567, "O204": 1.585, "O172": 1.592, "O168": 1.815}, "bond_angles_degrees": [102.0, 105.3, 109.4, 112.0, 113.8, 114.4], "iao_charge": 1.84, "iao_charge_in_the_clean_stack": 1.58}], "new_bonds_angstrom": {"Si126–O168": 1.81}, "largest_move_of_a_host_atom_angstrom": {"within 5 Å": 1.83, "beyond": 0.72}, "included_correction_for_periodic_images_eV": 0.11}], "passivated_in_HSE06": [{"charge": "0", "net_spin_moment_mu_B": 0, "atoms": [{"atom": "Sb232", "bonds_angstrom": {"O208": 1.906, "O172": 1.937, "O204": 1.966}, "bond_angles_degrees": [90.4, 90.7, 93.2], "iao_charge": 1.58}], "new_bonds_angstrom": {"O172–Sb232": 1.94, "O204–Sb232": 1.97, "O208–Sb232": 1.91}, "largest_move_of_a_host_atom_angstrom": {"within 5 Å": 0.16, "beyond": 0.1}, "localised_orbitals": [{"eV": -2.9, "spin": "both", "filling": 1.0, "share_on_the_near_atoms": 0.67, "largest_shares": {"Sb232": 0.29, "O204": 0.13, "O172": 0.1, "O208": 0.08}}], "included_correction_for_periodic_images_eV": 0.0, "near_atoms_angstrom": {"Sb232": [0.0, 0.0, 0.0], "O208": [-1.54, -1.08, 0.29], "O172": [0.69, -0.49, 1.74], "O204": [0.9, -1.49, -0.91], "Si139": [0.49, -1.76, -2.43], "O194": [0.21, -0.31, -3.07], "Si143": [2.16, -0.62, 2.33], "O164": [1.37, 2.9, 0.83], "Si147": [-2.71, -2.14, 0.43], "O212": [3.11, 0.58, 1.77], "O210": [-0.91, -2.57, -2.59], "O218": [-0.82, 2.93, 2.27], "O196": [-3.0, 1.6, 2.01], "O190": [2.22, 1.35, -3.03], "O199": [2.9, -2.01, 1.93], "Si132": [0.9, 0.92, -3.84], "O206": [-1.44, 3.37, -1.8]}}], "charges_tried_and_not_held_with_the_passivant": {"r²SCAN": {"−2": "an electron lay in the stack's own empty states, wholly or in part"}}, "run_times": ["r²SCAN relaxation in our DFT code, 8 runs (230 to 231 atoms): 48 to 317 s each on 16 vCPUs (AMD EPYC).", "search of the defect's forms with the learned potential PET-MAD, 2 runs (230 atoms): 163 to 220 s each on 16 vCPUs (Intel Xeon).", "r²SCAN single point with a search for lower states in our DFT code, 5 runs (230 to 231 atoms): 91 to 881 s each on 16 vCPUs (AMD EPYC).", "r²SCAN rough single points on the proposed forms in our DFT code, 5 runs (230 atoms): 18 to 144 s each on 16 vCPUs (AMD EPYC, Intel Xeon).", "HSE06 relaxation in our DFT code (231 atoms): 241 s on 16 vCPUs (AMD EPYC).", "HSE06 single point with a search for lower states in our DFT code, 2 runs (230 to 231 atoms): 30 to 36 s each on one H100.", "HSE06 relaxation in our DFT code, 2 runs (230 atoms): 18 to 32 s each on one H200.", "HSE06 relaxation in our DFT code, 2 runs (230 atoms): 14 to 23 s each on one H100.", "HSE06 single point with a search for lower states in our DFT code, 3 runs (230 atoms): 27 to 85 s each on one H200.", "HISS single point with a search for lower states in our DFT code, 3 runs (230 atoms): 47 to 67 s each on one H200.", "HISS single point with a search for lower states in our DFT code, 2 runs (230 to 231 atoms): 45 to 59 s each on one H100.", "TASK single point with a search for lower states in our DFT code, 4 runs (230 to 231 atoms): 84 to 429 s each on 16 vCPUs (AMD EPYC).", "r²SCAN relaxation in our DFT code, 4 runs (230 atoms): 11 to 15 s each on one H100.", "r²SCAN single point with a search for lower states in our DFT code (230 atoms): 11 s on one H100."]}